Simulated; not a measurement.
{"formula": "LiAsO3", "space_group": "R-3", "property": "orbital make-up of the electronic states", "method": {"name": "r²SCAN, with Löwdin's projections of the states", "program": "our DFT code", "known_error": "In our tests on 61 crystals, our DFT code and VASP agreed within 0.05 eV on a centre and 1 point on a share nine times in ten, but another choice of orbitals often changes a share by 10 to 60% of itself, and typically moves a centre by 0.1 eV, or by 0.3 for an early metal's d and 0.7 for a metal's p."}, "notes": ["Our DFT code projects the states on free atoms' orbitals, made orthogonal by Löwdin's method, and our own script averages over energy, so counts and shares are approximate.", "A shell's centre is the mean energy of the middle 80% of its filled states, over all its element's atoms, and its marks are the means around their 10% and 90% points. Its count includes its share of the bonds, so a formally empty shell has one too.", "What a shell has below the lowest energy that is counted, as in the 2s bands of N, O and F, is left out, so its count can be short.", "Energies are from the valence-band top, and states are counted down to −12 eV, or −17 for As 4s. A shell may have gaps between its marks, so its centre is a mean and needn't be a level. Weight in a distant band can pull a mark far out, and the centre too.", "The shares of the highest filled and the lowest empty state are means over any states that are degenerate with them. Those within 0.3 eV can differ, since a flatter band nearby can outweigh that state.", "The rest of the states lies in shells that aren't named, such as most elements' outer s, or in no orbital, as between the atoms. At the lowest empty state it is so large that the named shells are a poor description. Most metals' empty p shells aren't projected on, so their neighbours' counts and shares take in part of that weight.", "The remaining notes are on the crystal's structure and ground state.", "The gap in r²SCAN is typically 20 to 30% too narrow, by our tests."], "caution": "The crystal's structure or ground state is in some doubt; see the notes after the results.", "structure": {"cell": {"a": 4.814, "c": 14.187}, "sites": [["Li", "6c", 0, 0, 0.134], ["As", "6c", 0, 0, 0.3387], ["O", "18f", 0.0079, 0.3762, 0.9274]], "relaxed_in": "r²SCAN", "starting_structure": "a measured one from the Crystallography Open Database"}, "values": {"filled_shells": {"As 4s": {"electrons_per_atom": 0.7, "centre_eV": -9.04, "lower_mark_eV": -10.8, "upper_mark_eV": -7.1}, "As 4p": {"electrons_per_atom": 1.2, "centre_eV": -4.96, "lower_mark_eV": -6.4, "upper_mark_eV": -2.8}, "O 2p": {"electrons_per_atom": 5.0, "centre_eV": -2.2, "lower_mark_eV": -6.2, "upper_mark_eV": -0.2}}, "shares_within_0.3_eV_of_the_valence_band_top_percent": {"O 2p": 98, "the rest": 2}, "shares_within_0.3_eV_of_the_conduction_band_bottom_percent": {"O 2p": 31, "As 4s": 30, "the rest": 39}, "shares_of_the_highest_filled_state_percent": {"O 2p": 99, "the rest": 1}, "shares_of_the_lowest_empty_state_percent": {"As 4s": 29, "O 2p": 27, "the rest": 43}}, "ground_state": {"method": "r²SCAN", "program": "our DFT code", "energy_above_hull_meV_per_atom": 0, "magnetic_order": "none"}, "notes_on_the_results": {"notes": ["The remaining notes are on the crystal's structure and ground state.", "Learned potentials relaxed some other structures of this formula and put them higher, and DFT didn't calculate them, so one may still be lower."]}, "run_times": {"this_property": ["Our DFT code, r²SCAN single point with density of states (10 atoms, 6×6×6 k-mesh, 14×14×14 k-mesh for the density of states): 9 s on 16 vCPUs (AMD EPYC)."]}}